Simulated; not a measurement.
{"formula": "MgAg5Sn", "space_group": "C2/c", "property": "relaxed structure and formation energy", "method": {"name": "r²SCAN", "program": "dft", "known_error": "On alloys and other crystals with few anions or none in our tests, it missed measured formation enthalpies by 0.05 eV per atom and volumes by 1.5% on average. Its competing phases and elements may have used any of our builds. Put on one zero, their energies agreed within 0.13 meV per atom in nine of ten, but about one magnetic run in fifty ended in another state."}, "notes": ["A learned potential took the relaxation's first steps, and DFT finished it. No distortion of lower symmetry was looked for, except any that an order of spins or orbitals brings, so the crystal may be unstable against one.", "The values with spin–orbit coupling rest on a further run, with no atom moved. All the others leave it out.", "The hull is built from a list of measured and predicted phases of these elements, in the same method. Most of those were relaxed by a learned potential and then loosely by DFT, which in a few left the potential's cell as it was.", "In our tests the cohesive energies of 22 transition metals missed by 0.4 eV per atom on average, and a compound carries its elements' errors in proportion.", "The states at the Fermi level are averaged over about 0.1 eV.", "A label such as Ag1 counts that element's sites, in the structure's order.", "The formation energy is relative to hcp Mg, fcc Ag and grey Sn.", "Our list of phases has no other structure of this formula, so none was compared.", "r²SCAN puts grey tin, the reference for Sn, about 0.1 eV per atom too far below white tin, the metal (against the real difference in Mehl et al., arXiv:2010.07168). So a metal's formation energy can be about 0.1 eV too high for each Sn atom, as our fit to measured intermetallics also finds, with a wide scatter. That changes its energy above the hull only where elemental Sn is a competing phase."], "values": {"formation_energy_eV_per_atom": -0.008, "energy_above_hull_meV_per_atom": 67, "cohesive_energy_eV_per_atom": 2.77, "band_gap_eV": 0.0, "states_at_fermi_level_per_eV_per_atom": 0.28, "unenhanced_sommerfeld_coefficient_mJ_per_K2_per_mol_of_atoms": 0.66, "density_g_per_cm3": 8.62, "volume_Å3_per_atom": 18.78, "magnetic_order": "none", "formation_energy_with_spin_orbit_eV_per_atom": -0.008, "band_gap_with_spin_orbit_eV": 0.0, "states_at_fermi_level_with_spin_orbit_per_eV_per_atom": 0.28, "dimensions_of_bonding": 3, "is_polar": false, "nearest_neighbours_Å": {"Mg–Ag": 2.75, "Ag–Sn": 2.77, "Ag–Ag": 2.82}, "neighbours": {"Mg": "9 Ag at 2.75 to 2.96 Å and 2 Sn at 3.52 Å", "Ag1": "1 Mg at 2.76 Å, 2 Sn at 2.77 Å and 8 Ag at 2.82 to 3.06 Å", "Ag2": "8 Ag at 2.82 to 3.23 Å, 2 Mg at 2.91 and 2.96 Å and 3 Sn (1 at 2.92, 1 at 3.34 and 1 at 3.40 Å)", "Ag3": "2 Mg at 2.75 and 2.92 Å, 8 Ag at 2.82 to 3.23 Å and 2 Sn at 2.87 and 3.24 Å [distorted anticuboctahedron]", "Sn": "12 Ag at 2.77 to 3.40 Å and 2 Mg at 3.52 Å"}, "lowest_mixture_of_other_formulas": [{"formula": "Mg3Ag13", "space_group": "P4mm", "share_of_atoms": 0.762, "formation_energy_eV_per_atom": -0.098, "structure_is_by_analogy": true}, {"formula": "Sn", "share_of_atoms": 0.143}, {"formula": "Ag", "share_of_atoms": 0.095}], "energy_above_that_mixture_meV_per_atom": 67}, "structure": {"cell": {"a": 7.21, "b": 8.015, "c": 9.762, "beta": 111.25}, "sites": [["Mg", "4e", 0, 0.2463, 0.25], ["Ag", "4e", 0, 0.5903, 0.25], ["Ag", "8f", 0.1181, 0.0715, 0.6623], ["Ag", "8f", 0.1809, 0.4039, 0.5377], ["Sn", "4c", 0.25, 0.25, 0]], "relaxed_in": "r²SCAN", "before_relaxation": {"source": "a calculated one from the Alexandria database", "space_group": "C2/c", "cell": {"a": 7.26, "b": 8.052, "c": 9.914, "beta": 111.03}, "sites": [["Mg", "4e", 0, 0.2494, 0.25], ["Ag", "4e", 0, 0.5932, 0.25], ["Ag", "8f", 0.1163, 0.0673, 0.6602], ["Ag", "8f", 0.1805, 0.4029, 0.5386], ["Sn", "4c", 0.25, 0.25, 0]]}}, "notes_on_the_results": {"notes": ["No lower state came from starting with parallel spins.", "Its electrons could fill whole bands, but these overlap the next by at least 1.90 eV."]}, "run_times": {"relaxation_and_ground_state": ["The learned potential PET-MAD, first guess at the structure, which DFT may not use (14 atoms): 17 s on 4 vCPUs (AMD EPYC).", "r²SCAN single point, 2 runs (14 atoms): 42 s (144 k-points, light settings) and 46 s (45 k-points, spin-polarised) on 4 vCPUs (Intel Xeon).", "r²SCAN single point, 3 runs (14 atoms): from 15 s (144 k-points, spin-polarised, light settings) to 34 s (324 k-points) on 16 vCPUs (Intel Xeon), summing to 71 s.", "r²SCAN relaxation, 2 runs (14 atoms): 37 s (144 k-points, 5 steps) and 54 s (324 k-points, 4 steps) on 16 vCPUs (Intel Xeon).", "r²SCAN single point with band energies (14 atoms, 189 k-points, bands at 222 k-points): 18 s on 16 vCPUs (AMD EPYC).", "r²SCAN single point with density of states (14 atoms, 75 k-points, 600-point k-mesh for the density of states): 24 s on 16 vCPUs (Intel Xeon).", "r²SCAN+SOC single point with density of states (14 atoms, 75 k-points, 600-point k-mesh for the density of states): 60 s on 16 vCPUs (Intel Xeon).", "Together these used 77 vCPU-minutes."]}}